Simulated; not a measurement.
{"property": "migration barrier of a dopant or an impurity", "host": "WSe2", "host_structure": "bulk 2H", "guest": "C", "defect": "interstitial C", "charge": 0, "unpaired_electrons": 0, "choice_of_charge": "A rough first look in r²SCAN tried the charges +4, +2, 0 and −2, and set aside +4, for which it had no lowest form that held its carriers. This one was taken as the lowest of the rest over part of the gap. It needn't be the stable one at a given Fermi level.", "definition": "The highest point of the lowest path that was found on which the guest can travel without end in at least one direction, counted from the defect's lowest form (a form is a relaxed local minimum), at a fixed charge and spin. As for diffusion in equilibrium, the path needn't pass through that form, though a guest that starts there has to get out of it first. The guest may take a host atom's site while that atom stays beside it (within 3.3 Å for the lowest form, unless the path has a lower one, and about 4.7 Å on the way, or 0.3 Å more in the larger cell). It leaves out the energy to form the defect, and any trapping at others.", "method": "Plane-wave PAW DFT in our DFT code, on the host's measured lattice (Schutte et al., 1987, doi:10.1016/0022-4596(87)90057-0), with the supercell fixed and all atoms free, but for one far atom in each layer, whose two coordinates along the layer were fixed to keep the layers in register. Forms were relaxed from many starts and joined by climbing-image elastic bands, in r²SCAN at 420 eV, in 72 sites with one mean-value k-point. The search then went on from its low forms and hops in 192 sites with one mean-value k-point. In all it took 188 relaxations and 137 bands in r²SCAN. r²SCAN's barrier is from single points on the deciding structures, at 520 eV with 2×2×2 k-points. HSE06's adds to each of those the change from r²SCAN to HSE06 in the 72-site cell, where both relaxed the forms and the bands. HSE06 had no search of its own. The barrier has no spin polarisation. Single points at 420 eV, with the searches' k-points, then tested the lowest form and the highest saddle against r²SCAN's triplet and, if that lay under 2.5 eV above, against a start with opposite spins. Warnings about magnetism can come from those. There is no zero-point, thermal, spin–orbit or added dispersion term.", "known_errors": "Against measured barriers of interstitials, r²SCAN missed 13 in covalent semiconductors, mostly silicon, by 0.11 eV on average (at worst 0.75 too low); 5 of H, Li and He in TiO₂, SnO₂ and In₂O₃ by 0.42 eV on average (at worst 1.15 too low); and 10 loosely measured ones, most in nitrides, by 0.43 eV on average (at worst 1.15 too low). HSE06 did about as well. None was of a halogen or in HfO₂, ZrO₂ or Al₂O₃, and a measured barrier can include trapping or be along a harder direction. The search can miss a lower form or path. A second one, with other random starts and twice the effort, moved 3 of 97 barriers by over 0.1 eV. VASP, on the same structures, came within 0.02 eV of 18 r²SCAN barriers of closed-shell defects in hosts with a gap, on average, and 0.11 at worst.", "migration_barrier_eV": {"r2SCAN": 1.81, "HSE06": 1.82}, "r2SCAN_barrier_is_for_travel": "within the (0 0 1) plane", "directions": {"about": "These are r²SCAN's as relaxed, and those by extent count from form A. Directions and planes are in the conventional cell, and stand for their equivalents, which together may span more dimensions than one path does. All but the lowest had a lighter search, and so are upper bounds.", "r2SCAN_barriers_by_extent_of_travel_eV": {"within the (0 0 1) plane": 1.82, "in all three dimensions": 3.58}}, "path": {"about": "Structures and energies here are r²SCAN's as relaxed, before the final single points, and energies count from form A. A letter stands for all of a form's copies by symmetry, and a hop may be taken either way. Up to five of the lowest forms are listed, with those on the path. Other atoms than those named may lie well off their sites.", "forms": {"A": {"r2SCAN_energy_eV": 0.0, "is": "C 0.8 Å from a site of Se, with a displaced Se atom 1.8 Å from it. Nearest to the guest are 1 Se at 1.81 Å and 3 W at 2.06 to 2.18 Å."}, "B": {"r2SCAN_energy_eV": 0.21, "is": "C between the sites. Nearest to the guest are 3 W at 2.06 Å and 6 Se at 2.56 Å."}, "C": {"r2SCAN_energy_eV": 1.77, "is": "C between the sites. Nearest to the guest are 2 W at 1.96 to 2.00 Å and 1 Se at 2.01 Å."}, "D": {"r2SCAN_energy_eV": 2.64, "is": "C between the sites. Nearest to the guest are 1 Se at 1.79 Å and 1 W at 2.08 Å."}, "E": {"r2SCAN_energy_eV": 2.87, "is": "C between the sites. Nearest to the guest are 3 Se at 1.92 to 1.96 Å and 1 W at 2.04 Å."}}, "hops": [{"hop": 1, "between": ["B", "A"], "largest_moves": "C by 1.9 Å", "r2SCAN_energies_along_it_eV": [0.21, 0.64, 1.79, 1.82, 0.61, 0.0], "is_the_highest": true}, {"hop": 2, "between": ["A", "A"], "largest_moves": "Se by 0.9 Å and C by 0.4 Å", "r2SCAN_energies_along_it_eV": [0.0, 0.09, 0.32, 0.04, 0.0]}], "a_sequence_of_hops_that_repeats": [1, 1, 2], "at_the_highest_saddle": "Nearest to the guest are 1 Se at 1.89 Å and 2 W at 1.96 to 2.00 Å."}, "other_spins_with_energies_over_this_lowest_form": [{"unpaired_electrons": 2, "lowest_form_eV": {"r2SCAN_in_the_smaller_cell": 0.13}, "top_of_its_path_eV": {"r2SCAN_in_the_smaller_cell": 2.23}}], "r2SCAN_as_relaxed_by_sites_in_the_supercell_eV": {"72": 1.82, "192": 1.82, "72, for the larger cell's form and saddle": 1.86}, "structures": {"about": "The cells are the host's measured ones. The atoms are those within 4.5 Å of the guest, in Å from it, as r²SCAN relaxed them. The saddle needn't lie beside the lowest form.", "space_group": "P6_3/mmc (194)", "conventional_cell_ang": [[3.282, 0.0, 0.0], [-1.641, 2.842, 0.0], [0.0, 0.0, 12.96]], "supercell_ang": [[13.128, 0.0, 0.0], [-6.564, 11.369, 0.0], [0.0, 0.0, 25.92]], "lowest_form": ["C 0.00 0.00 0.00", "Se -0.68 -0.39 -1.63", "W -0.18 1.76 1.04", "W 1.44 -1.04 1.04", "W -1.74 -1.01 0.84", "Se -0.22 -0.13 2.74", "Se 1.41 2.68 -0.70", "Se 3.02 -0.12 -0.70", "Se -1.79 2.68 -0.71", "Se 1.43 -2.89 -0.71", "Se -3.54 -0.09 -0.75", "Se -1.85 -3.02 -0.75", "W 3.08 1.78 0.96", "W -3.49 1.79 0.91", "W -0.19 -3.92 0.91", "Se 1.47 2.75 2.65", "Se 3.12 -0.11 2.65", "Se -1.88 2.73 2.63", "Se 1.43 -3.00 2.63", "Se -3.46 -0.14 2.52", "Se -1.85 -2.93 2.52", "Se -0.23 1.76 -4.00", "Se 1.41 -1.08 -4.00"], "highest_saddle": ["C 0.00 0.00 0.00", "Se 0.46 -1.10 -1.47", "W -1.76 0.22 0.84", "W 1.94 -0.14 0.49", "Se 0.14 -0.88 2.28", "Se -1.62 1.98 -1.03", "Se 1.77 1.92 -1.07", "W 0.16 -2.78 0.55", "W 0.03 2.90 0.62", "Se 1.74 1.84 2.19", "Se -3.11 -0.86 -0.99", "Se -1.56 2.10 2.42", "Se 3.62 -0.97 -1.12", "Se -1.52 -3.73 -1.06", "Se -3.24 -0.96 2.44", "W -3.14 -2.77 0.64", "Se 3.48 -0.93 2.30", "Se 1.84 -3.77 -1.08", "W -3.19 2.94 0.66", "Se -1.51 0.05 -4.22"]}, "warnings_in_any_run_including_those_set_aside": {"cutoff_below_recommended": "The cutoff of 420 eV is below the recommended 500 eV.", "lost_moment": "An atom or the cell lost its initial magnetic moment.", "changed_spin": "The magnetic moment of an atom or the cell changed by 0.1 Bohr magnetons between two SCF runs.", "neb_end_point": "The last end point has a residual force of 0.0982 eV/Å, so the barrier from this end point is underestimated.", "barrier_in_doubt": "The path is highest at an end point, so it has no barrier, to the accuracy of force_tolerance.", "changed_orbitals": "An atom's p, d or f electrons moved to other orbitals or atoms between two SCF runs.", "neb_electronic_states": "The barrier may be based on energies from two different electronic states.", "gap_may_close": "At the last end point: The band gap may be spurious or overestimated because this calculation uses exact exchange with too few k-points."}, "run_times": ["a first look at one charge, with several r²SCAN relaxations side by side, in our DFT code (73 atoms): 529 s on 16 vCPUs (AMD EPYC).", "a stretch of the search, which is many r²SCAN relaxations and elastic bands, in our DFT code, 8 runs (73 atoms): 2,084 to 7,922 s each on 16 vCPUs (AMD EPYC).", "r²SCAN single point, in our DFT code, 6 runs (73 atoms): 18 to 33 s each on 16 vCPUs (AMD EPYC).", "a stretch of the search, which is many r²SCAN relaxations and elastic bands, in our DFT code, 2 runs (193 atoms): 6,870 to 9,943 s each on 32 vCPUs (AMD EPYC).", "r²SCAN single point, at the higher cutoff and on the finer mesh, in our DFT code, 2 runs (193 atoms): 403 to 594 s each on 16 vCPUs (AMD EPYC).", "relaxations in r²SCAN and then in HSE06, in our DFT code, 2 runs (73 atoms): 214 to 407 s each on 16 vCPUs (AMD EPYC).", "elastic bands in r²SCAN and then in HSE06, with their ends' relaxations, in our DFT code, 3 runs (73 atoms): 2,450 to 3,530 s each on 16 vCPUs (AMD EPYC).", "HSE06 single point, in our DFT code, 2 runs (73 atoms): 120 to 249 s each on 16 vCPUs (AMD EPYC).", "r²SCAN single points that test a closed shell against spin-polarised states, in our DFT code (193 atoms): 599 s on 32 vCPUs (AMD EPYC).", "r²SCAN and HSE06 single points that test a closed shell against spin-polarised states, in our DFT code, 2 runs (73 atoms): 707 to 847 s each on 16 vCPUs (AMD EPYC).", "r²SCAN single point, at the higher cutoff and on the finer mesh, in our DFT code, 3 runs (193 atoms): 690 to 753 s each on 32 vCPUs (AMD EPYC).", "elastic bands in r²SCAN and then in HSE06, with their ends' relaxations, in our DFT code (73 atoms): 2,255 s on 32 vCPUs (AMD EPYC)."]}